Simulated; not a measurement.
{"formula": "C5H10N2O6", "space_group": "P2_1", "property": "band gap under pressure", "method": {"name": "r²SCAN+rVV10, from cells of slightly less and more volume with the shape and atoms relaxed, at 0 K", "program": "dft", "known_error": "In our tests of r²SCAN on nine mostly stiff crystals without moments, the gap's dE/d ln V was on average 1.0 eV from the measured one and its dE/dP 7 meV per GPa, though a soft crystal's error per GPa can be many times that."}, "notes": ["Its molecules, chains or layers are only weakly bound to one another, so the modulus, and any slope per GPa, is rough.", "The remaining notes are on the crystal's structure and ground state.", "In a crystal of molecules, the gap in r²SCAN+rVV10 was typically 35 to 45% narrower than by G₀W₀ in our tests."], "caution": "Some of these results are doubtful; see the notes after them.", "structure": {"cell": {"a": 6.609, "b": 6.799, "c": 8.763, "beta": 93.74}, "sites": [["C", "2a", 0.0804, 0, 0.0189], ["C", "2a", 0.2662, 0.5041, 0.4568], ["C", "2a", 0.3004, 0.0525, 0.0224], ["C", "2a", 0.3207, 0.9537, 0.7432], ["C", "2a", 0.3812, 0.1003, 0.869], ["H", "2a", 0.1182, 0.4033, 0.8487], ["H", "2a", 0.1306, 0.3312, 0.2896], ["H", "2a", 0.135, 0.6706, 0.2839], ["H", "2a", 0.2357, 0.2093, 0.4526], ["H", "2a", 0.2454, 0.7993, 0.4401], ["H", "2a", 0.3547, 0.3282, 0.7213], ["H", "2a", 0.3288, 0.1776, 0.0989], ["H", "2a", 0.3389, 0.675, 0.699], ["H", "2a", 0.3867, 0.9315, 0.0765], ["H", "2a", 0.4522, 0.5892, 0.1167], ["O", "2a", 0.0334, 0.4895, 0.0967], ["O", "2a", 0.0227, 0.9614, 0.1572], ["O", "2a", 0.27, 0.0033, 0.6122], ["O", "2a", 0.3253, 0.2939, 0.8275], ["O", "2a", 0.3546, 0.5064, 0.5893], ["O", "2a", 0.3433, 0.7715, 0.7898], ["N", "2a", 0.2184, 0.3325, 0.3882], ["N", "2a", 0.2276, 0.6722, 0.3801]], "relaxed_in": "r²SCAN+rVV10", "starting_structure": "a measured one from the Crystallography Open Database"}, "values": {"gap_slope_with_pressure_meV_per_GPa": 3.8, "gap_slope_with_log_volume_eV": -0.06, "least_direct_gap_slope_with_log_volume_eV": -0.09, "hydrostatic_bulk_modulus_GPa": 15.9}, "ground_state": {"method": "r²SCAN+rVV10", "program": "dft", "energy_above_hull_meV_per_atom": 115, "band_gap_eV": 5.37, "magnetic_order": "none"}, "notes_on_the_results": {"notes": ["With 2% less and more volume (steps of 0.02 in ln V), and the shape and atoms relaxed, the pressure changes by +0.35 and −0.29 GPa, which is a bulk modulus of 15.9 GPa. Each 1% of volume changes a by 0.58%, b by 0.28% and c by 0.16%, and the angles too.", "The r²SCAN+rVV10 gap changes by +2 meV when squeezed and by 0 meV when stretched, so dE/d ln V is −0.06 eV and dE/dP is 3.8 meV per GPa. The two sides differ, so that slope is rough.", "The least direct gap changes by +3 meV when squeezed and by −1 meV when stretched, so its dE/d ln V is −0.09 eV and its dE/dP is 5.6 meV per GPa. The two sides differ, so that slope is rough.", "A slope of under 1 eV in the volume is within the method's error, so even its sign is unsure.", "The remaining notes are on the crystal's structure and ground state.", "Its volume ends 5% smaller than in the measured structure from which it began. The calculation leaves out thermal and zero-point expansion."]}, "run_times": {"this_property": ["r²SCAN+rVV10 relaxation in a fixed cell, 9 runs (46 atoms, 96 k-points): from 22 s (1 step) to 1.9 min (10 steps) on 16 vCPUs, summing to 8.2 min.", "r²SCAN+rVV10 single point with band energies, 3 runs (46 atoms, 24 k-points, bands at 57 k-points): 16 to 29 s each on 16 vCPUs, summing to 63 s.", "Together these used 2.5 vCPU-hours."]}}